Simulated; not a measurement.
{"material": "amorphous SiO₂/largely crystalline HfO₂ with an oxide layer of 50% Al and 50% La", "family": "dipole layers between amorphous silica and largely crystalline hafnia", "design": {"dopant": "Al", "codopant": "La", "share": 50}, "added_cations_1e14_per_cm2": {"Al": 3.63, "La": 3.63}, "method": "Learned potentials made this structure. NEP89 quenched the two films, and PET-MAD relaxed them, and then, with every mass set to 25 u, melted the middle of the stack at 5000 K, held it at 3200 K for 4.5 ps, cooled it to 1400 K in 9 ps and then to 100 K, and relaxed it. r²SCAN at 500 eV (PAW, Γ point, dipole correction) then relaxed it for up to 12 steps, towards 0.12 eV/Å. Atoms tagged 0 stayed where the potentials put them, and those tagged 2 moved as one body. The undoped stacks' and crystalline oxides' values were calculated beforehand in the DFT code, with the same PAW files. A threshold shift is the vacuum step of a blank, which is the same stack with a layer of HfO₂, less this stack's.", "check_against_measurements": "This method missed its check: for six elements, differences between mean shifts were 0.32 V off, where 0.25 was allowed and predicting no change gives 0.44. That supports a large change's direction, and not its size. The other quantities are unchecked. Measured with Al alone, in other stacks: +40 mV for each 10¹⁴/cm² (Suarez-Segovia et al., IEEE Electron Device Letters), and +0.12 V for 0.56 nm of its oxide (Zheng et al., IEEE Transactions on Electron Devices, 2022).", "limits": "There is no silicon channel, gate metal or fixed charge, and the layer was put at the interface by hand. The potentials have no explicit long-range electrostatics. PET-MAD's energies favour large dipoles more than r²SCAN's do, so it probably exaggerates differences between layers. The slab's free faces can set its gap. The melt's height is fixed by an assumed volume for each oxide, which the added thickness mostly repeats.", "note": "This is one small glass. Its step scatters from glass to glass by 0.6 to 1.2 V, depending on the layer, so only the mean of many is a prediction. A state's shares are as the DFT code divides it among the atoms, and another division would give other shares.", "zero_of_the_shifts": "The blank only adds HfO₂ to HfO₂, which should shift nothing, yet its vacuum step lies 0.26 ± 0.05 V from that of the stack with no layer, for an unknown cause. So the zero of these shifts is unsure by about that much, and those from the blank were mostly more negative than the measured ones.", "threshold_shift_of_all_cells_V": {"mean": -0.405, "standard_error": 0.08, "cells": 128, "mean_from_the_stack_with_no_layer": -0.14}, "r2SCAN": {"vacuum_step_hafnia_less_silica_eV": -0.633, "slab_gap_eV": 4.203, "highest_filled_state_shares": {"O": 0.96, "Si": 0.0, "Hf": 0.04, "Al": 0.0, "La": 0.0}, "lowest_empty_state_shares": {"O": 0.58, "Si": 0.04, "Hf": 0.09, "Al": 0.01, "La": 0.27}, "threshold_shift_V": -1.062, "largest_force_left_eV_per_angstrom": 0.103, "dopants": {"Al": {"effective_coordination_number": 4.11, "oxygen_bond_angstrom": 1.78, "share_of_its_oxygens_on_Si": 0.33, "share_of_its_oxygens_on_Hf": 0.47}, "La": {"effective_coordination_number": 5.05, "oxygen_bond_angstrom": 2.414, "share_of_its_oxygens_on_Si": 0.28, "share_of_its_oxygens_on_Hf": 0.56}}, "Si_O_Si_bridges": 44, "oxygens_on_one_Si": 8, "O_O_bonds": 0}, "structure_from_the_learned_potentials": {"cell_angstrom": [10.5, 10.5, 29.0], "elements": "O O O O O Si Si O O O O O O O Si O O Si O O O Si Si Si Si O O Si O O O Si O Si O O O O O O O Si O O O Si O Si O O Si Si O O Si O Si O O Si Si O O O Si O Si O O Si O Si O O O O Hf Hf O Hf Hf O O O O O O O O Hf O O Hf Hf O Hf O Hf Hf O O O Hf O Hf Hf O Hf O Hf O O O O Hf O Hf Hf O Hf O Hf O Hf O O O O O O O O O O O O O O O Hf Hf Hf O O O O Al La O O Al O O La Al O O La La O Al O O O", "tags": "00010000110000011110000101110100111110010010011010111110110100111001111021121221221111122221212221111121122211212212122211121112221211222121211211111111111111111111", "positions_angstrom": [[8.595, 2.858, 5.258], [7.49, 2.323, 7.568], [4.572, 2.184, 7.853], [1.232, 2.643, 11.486], [8.938, 7.068, 8.51], [7.246, 3.088, 6.159], [4.482, 1.883, 6.264], [7.182, 4.684, 6.442], [8.02, 2.906, 11.677], [6.161, 2.21, 10.104], [0.291, 10.341, 7.923], [3.583, 8.041, 5.806], [9.866, 8.601, 6.217], [5.073, 6.066, 6.37], [10.054, 2.414, 5.86], [9.944, 4.638, 11.682], [1.752, 5.642, 12.188], [4.78, 1.783, 9.406], [4.6, 0.166, 9.596], [5.875, 2.416, 5.58], [7.478, 7.368, 6.408], [3.532, 6.531, 6.41], [8.811, 2.454, 8.49], [2.388, 9.736, 15.068], [6.568, 6.095, 6.945], [8.855, 3.78, 9.366], [2.9, 8.957, 10.775], [2.31, 1.708, 10.837], [2.935, 6.519, 7.931], [3.336, 5.118, 10.173], [10.207, 0.818, 5.522], [3.209, 9.513, 6.394], [2.764, 0.708, 12.115], [10.02, 8.729, 11.685], [0.774, 9.432, 12.446], [1.999, 0.6, 9.669], [9.018, 1.155, 9.407], [2.65, 5.409, 5.597], [6.499, 6.269, 8.566], [3.619, 2.483, 10.292], [4.184, 0.282, 6.018], [2.167, 3.931, 6.138], [0.928, 5.662, 9.612], [8.343, 9.506, 8.035], [10.048, 2.59, 7.47], [7.664, 6.772, 9.586], [6.118, 1.713, 12.877], [9.527, 10.202, 8.932], [7.798, 5.607, 10.716], [0.786, 3.398, 5.434], [3.347, 5.332, 11.833], [2.348, 9.645, 12.156], [9.947, 9.393, 10.232], [5.246, 4.4, 18.099], [0.5, 5.768, 11.177], [2.064, 4.099, 7.772], [3.15, 9.949, 9.461], [3.008, 8.99, 13.563], [1.741, 9.798, 5.798], [8.598, 4.198, 10.893], [8.673, 8.107, 7.241], [3.147, 9.31, 7.996], [10.284, 7.174, 11.465], [5.959, 8.848, 12.685], [7.2, 9.121, 11.716], [3.262, 2.797, 5.733], [2.335, 5.307, 8.843], [7.26, 8.108, 10.427], [7.298, 0.159, 11.213], [6.89, 1.713, 11.481], [8.645, 8.921, 12.533], [0.245, 10.005, 6.333], [4.025, 2.708, 23.675], [10.463, 4.634, 17.98], [2.514, 4.966, 17.798], [1.583, 2.707, 23.736], [9.034, 0.922, 19.625], [2.733, 4.457, 23.31], [9.233, 7.956, 21.721], [3.907, 1.303, 16.283], [0.144, 6.206, 22.211], [9.274, 9.712, 23.671], [6.261, 9.643, 16.752], [4.819, 7.51, 17.822], [6.891, 5.876, 16.433], [7.975, 6.0, 19.618], [2.262, 7.989, 18.083], [9.273, 2.711, 23.674], [6.832, 2.709, 23.728], [2.732, 0.957, 23.309], [6.513, 0.959, 21.91], [2.607, 9.865, 19.635], [7.979, 4.458, 23.302], [3.771, 4.603, 19.564], [1.583, 9.705, 23.734], [0.146, 2.708, 22.205], [9.235, 0.965, 21.718], [1.072, 9.692, 18.173], [3.48, 1.19, 19.62], [7.922, 9.74, 19.994], [4.78, 1.296, 18.107], [8.219, 1.896, 15.136], [2.732, 7.956, 23.311], [6.88, 4.146, 14.4], [1.142, 6.348, 18.538], [5.394, 6.209, 22.201], [6.508, 4.459, 21.912], [7.979, 7.958, 23.303], [1.073, 9.346, 15.864], [1.518, 3.219, 17.409], [3.985, 0.959, 21.724], [7.781, 2.646, 20.039], [6.832, 6.209, 23.727], [4.026, 9.711, 23.681], [8.945, 7.938, 19.644], [3.984, 7.963, 21.724], [3.747, 8.032, 19.548], [7.982, 0.959, 23.301], [1.261, 0.958, 21.92], [0.148, 9.706, 22.204], [2.171, 1.102, 17.691], [9.134, 4.258, 19.581], [2.538, 2.956, 19.426], [5.395, 2.708, 22.202], [10.4, 6.192, 20.116], [7.361, 8.072, 18.364], [10.34, 2.619, 19.999], [1.259, 4.459, 21.924], [1.585, 6.206, 23.742], [4.028, 6.209, 23.678], [5.2, 9.596, 19.84], [6.833, 9.71, 23.729], [7.397, 0.856, 18.189], [9.953, 0.479, 17.798], [9.23, 4.465, 21.719], [3.981, 4.463, 21.721], [9.274, 6.208, 23.683], [5.036, 2.756, 20.126], [1.261, 7.953, 21.922], [6.4, 2.634, 18.585], [5.394, 9.71, 22.206], [6.45, 6.236, 18.32], [3.656, 4.173, 12.951], [6.51, 7.96, 21.912], [3.074, 3.123, 16.042], [5.144, 6.256, 20.044], [4.659, 7.889, 13.294], [8.447, 10.472, 16.148], [4.88, 7.396, 14.948], [2.604, 6.286, 19.962], [6.597, 9.698, 18.681], [10.238, 7.917, 18.075], [5.508, 2.174, 15.592], [8.751, 4.306, 15.828], [6.717, 2.405, 14.337], [3.712, 9.629, 16.037], [10.464, 9.724, 20.012], [5.026, 4.901, 15.414], [1.817, 2.926, 13.734], [0.462, 3.319, 15.674], [5.039, 8.459, 16.344], [2.485, 0.826, 14.742], [7.923, 3.809, 17.869], [4.231, 6.614, 12.238]]}, "structure_after_r2SCAN": {"cell_angstrom": [10.5, 10.5, 29.0], "elements": "O O O O O Si Si O O O O O O O Si O O Si O O O Si Si Si Si O O Si O O O Si O Si O O O O O O O Si O O O Si O Si O O Si Si O O Si O Si O O Si Si O O O Si O Si O O Si O Si O O O O Hf Hf O Hf Hf O O O O O O O O Hf O O Hf Hf O Hf O Hf Hf O O O Hf O Hf Hf O Hf O Hf O O O O Hf O Hf Hf O Hf O Hf O Hf O O O O O O O O O O O O O O O Hf Hf Hf O O O O Al La O O Al O O La Al O O La La O Al O O O", "tags": "00010000110000011110000101110100111110010010011010111110110100111001111021121221221111122221212221111121122211212212122211121112221211222121211211111111111111111111", "positions_angstrom": [[8.595, 2.858, 5.258], [7.49, 2.323, 7.568], [4.572, 2.184, 7.853], [1.247, 2.887, 11.185], [8.938, 7.068, 8.51], [7.246, 3.088, 6.159], [4.482, 1.883, 6.264], [7.182, 4.684, 6.442], [8.088, 2.902, 11.643], [6.216, 2.22, 10.08], [0.291, 10.341, 7.923], [3.583, 8.041, 5.806], [9.866, 8.601, 6.217], [5.073, 6.066, 6.37], [10.054, 2.414, 5.86], [9.955, 4.685, 11.716], [1.864, 5.579, 12.15], [4.823, 1.801, 9.403], [4.62, 0.187, 9.609], [5.875, 2.416, 5.58], [7.478, 7.368, 6.408], [3.532, 6.531, 6.41], [8.811, 2.454, 8.49], [2.815, 9.966, 14.818], [6.568, 6.095, 6.945], [8.862, 3.794, 9.359], [2.749, 9.063, 10.651], [2.266, 1.858, 10.616], [2.935, 6.519, 7.931], [3.399, 5.125, 10.079], [10.207, 0.818, 5.522], [3.209, 9.513, 6.394], [2.538, 0.831, 11.926], [10.048, 8.714, 11.67], [0.746, 9.465, 12.472], [2.06, 0.772, 9.422], [9.049, 1.161, 9.401], [2.65, 5.409, 5.597], [6.499, 6.269, 8.566], [3.699, 2.534, 10.293], [4.184, 0.282, 6.018], [2.167, 3.931, 6.138], [0.943, 5.67, 9.618], [8.343, 9.506, 8.035], [10.048, 2.59, 7.47], [7.67, 6.773, 9.57], [6.221, 1.74, 12.886], [9.527, 10.202, 8.932], [7.829, 5.631, 10.713], [0.786, 3.398, 5.434], [3.478, 5.454, 11.694], [2.272, 9.751, 12.036], [9.976, 9.372, 10.214], [5.756, 4.642, 17.587], [0.569, 5.744, 11.193], [2.064, 4.099, 7.772], [3.142, 10.046, 9.392], [3.148, 9.14, 13.326], [1.741, 9.798, 5.798], [8.635, 4.223, 10.892], [8.673, 8.107, 7.241], [3.147, 9.31, 7.996], [10.41, 7.177, 11.518], [5.956, 9.033, 12.509], [7.254, 9.177, 11.622], [3.262, 2.797, 5.733], [2.335, 5.307, 8.843], [7.286, 8.136, 10.365], [7.423, 0.21, 11.15], [6.947, 1.731, 11.455], [8.656, 8.892, 12.483], [0.245, 10.005, 6.333], [4.621, 2.927, 23.184], [10.982, 4.894, 17.525], [3.037, 5.175, 17.323], [2.18, 2.926, 23.245], [9.549, 1.152, 19.142], [3.329, 4.676, 22.819], [9.829, 8.175, 21.23], [4.419, 1.522, 15.93], [0.741, 6.425, 21.72], [9.87, 9.931, 23.181], [6.787, 9.794, 16.229], [5.385, 7.708, 17.399], [7.39, 6.196, 15.905], [8.543, 6.235, 19.163], [2.825, 8.227, 17.625], [9.869, 2.93, 23.183], [7.428, 2.928, 23.238], [3.328, 1.175, 22.818], [7.109, 1.178, 21.42], [3.182, 10.078, 19.216], [8.575, 4.677, 22.812], [4.34, 4.84, 19.092], [2.18, 9.924, 23.243], [0.742, 2.927, 21.714], [9.832, 1.184, 21.227], [1.616, 9.916, 17.795], [4.006, 1.42, 19.207], [8.486, 9.951, 19.503], [5.303, 1.382, 17.721], [8.711, 1.968, 14.673], [3.328, 8.174, 22.82], [7.306, 4.274, 14.013], [1.707, 6.585, 18.074], [5.991, 6.428, 21.71], [7.105, 4.678, 21.421], [8.576, 8.177, 22.812], [1.473, 9.619, 15.564], [1.994, 3.438, 17.068], [4.581, 1.178, 21.233], [8.332, 2.866, 19.459], [7.429, 6.428, 23.236], [4.622, 9.93, 23.19], [9.506, 8.153, 19.173], [4.58, 8.182, 21.233], [4.318, 8.257, 19.096], [8.578, 1.178, 22.81], [1.857, 1.177, 21.429], [0.744, 9.925, 21.714], [2.721, 1.328, 17.295], [9.657, 4.482, 19.096], [3.09, 3.204, 18.99], [5.991, 2.927, 21.711], [10.975, 6.436, 19.642], [7.945, 8.281, 17.86], [10.911, 2.852, 19.455], [1.855, 4.678, 21.433], [2.182, 6.425, 23.251], [4.624, 6.428, 23.187], [5.797, 9.76, 19.387], [7.43, 9.928, 23.238], [7.923, 1.036, 17.695], [10.507, 0.721, 17.364], [9.826, 4.683, 21.228], [4.578, 4.682, 21.23], [9.87, 6.427, 23.192], [5.616, 2.984, 19.609], [1.857, 8.172, 21.432], [6.9, 2.823, 17.994], [5.99, 9.928, 21.715], [7.033, 6.439, 17.842], [3.994, 4.389, 12.793], [7.107, 8.179, 21.421], [3.543, 3.295, 15.647], [5.736, 6.448, 19.569], [4.685, 8.033, 13.046], [9.05, 10.553, 15.706], [5.065, 7.495, 14.639], [3.176, 6.504, 19.486], [7.153, 9.89, 18.196], [10.797, 8.154, 17.621], [6.141, 2.528, 15.61], [9.186, 4.615, 15.33], [7.152, 2.541, 14.141], [4.194, 9.834, 15.682], [11.028, 9.94, 19.562], [5.425, 5.071, 15.08], [2.129, 3.061, 13.482], [0.881, 3.481, 15.331], [5.52, 8.631, 15.916], [2.973, 1.026, 14.437], [8.384, 4.156, 17.38], [4.207, 6.854, 11.924]]}, "run_times": ["melt and quench of 2 cells with the learned potential PET-MAD, 64 runs (164 atoms): 2,289 to 4,539 s each on 4 vCPUs (AMD EPYC, Intel Xeon).", "r²SCAN relaxation, 128 runs (164 atoms): 127 to 995 s each on 16 vCPUs (AMD EPYC, Intel Xeon).", "HSE06 single point, 4 runs (164 atoms): 463 to 758 s each on 16 vCPUs (AMD EPYC)."]}